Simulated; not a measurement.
{"fragment": "W((CH3)3CN)(N(CH3)2)2", "formula": "WC8H21N3", "face": "W(110)", "about": "Part of a network of reactions for the thermal atomic layer deposition of W on itself. The slab was cut from the crystal at rev-vdW-DF2's lattice (a = 3.172 Å), and is 6.7 Å thick, with its lowest 50% of atoms held. In rev-vdW-DF2's tests of this slab with Cl, CO and an adatom, a finer k-mesh than the energies' moved an energy of adsorption by up to 0.04 eV (2.1%), a wider cell (where the site was the same) by 0.010 eV (0.5%), and more held layers by 0.02 eV (0.8%), where the percentages are of those energies' mean size.", "method": "Plane-wave PAW DFT. rev-vdW-DF2 made the structures and vibrations, from starts that learned potentials proposed, and r²SCAN+rVV10, optB88-vdW and RPBE are single points on those structures. optB88-vdW is close kin to rev-vdW-DF2, so their agreement shows little, and RPBE has no dispersion, so it binds large fragments too weakly. A star marks what is adsorbed. Each fragment is alone in its cell on a clean face, where a film that grows is crowded and rough. Energies are electronic, with no zero-point energy unless they say so. The slab is W100, with its lowest 50 atoms held, in a cell of 1.78 nm² by 25 Å, with a dipole correction. Its k-mesh is 2×2 shifted for structures and 3×3 shifted for energies, which are extrapolated from a Gaussian smearing of 0.2 eV. Each energy had a search for lower electronic states. rev-vdW-DF2's also tested for a magnet, and the other methods have spin only where it found one. Free molecules and solids were relaxed in rev-vdW-DF2 too, in cells and meshes of their own, and each method has one cutoff for them and the slab. Atoms count as bonded within 1.22 times the sum of their covalent radii plus 0.1 Å, and hollows of different stacking aren't told apart. Wavenumbers are with the slab held still, so by the reduced mass the stretch of a bond to one of its atoms is too low, by up to about half where that atom is much the lighter.", "search": "The learned potential PET-MAD relaxed 112 starts, which were made by docking it at random sites. It then tried 96 changes to the lowest. Another learned potential relaxed 144 more starts. DFT relaxed 4 of the proposed structures.", "known_errors": ["Against 9 binding energies of H, O and small molecules on Ru, Rh and Ir, derived from measurements, the mean absolute error was 0.33 eV (29% of the mean size) in rev-vdW-DF2, 0.49 (43%) in r²SCAN+rVV10, 0.33 (29%) in optB88-vdW and 0.29 (25%) in RPBE. In rev-vdW-DF2, all of them were too strong. RPBE's error is mostly that of NH₃ and two alkanes, which it binds too weakly or not at all. In rev-vdW-DF2, 7 differences between them of over 0.2 eV (0.61 on average) were 25% off, and 100% had the right sign. So rev-vdW-DF2 missed our pass mark (0.2 eV and 25%, with differences under 50% off and 85% right in sign). Trends between faces are barely tested. No measured case had a halogen, a precursor or a large ligand, or was on Mo or a compound.", "In all 26 whole reactions that were checked against tabulated enthalpies (of metal halides, carbonyls and RuO₄), all four methods put the way from the gaseous precursor to the film too far uphill, by a mean 1.6 to 1.9 eV a molecule (47% to 57% of the mean size). Their spread doesn't show this error, and how it's shared among the steps is unknown.", "A random 75 early fragments were searched again, about three times as hard and from another seed. In rev-vdW-DF2 that found a state over 0.1 eV lower (3% of a mean formation energy) in 6 of them, by at most 0.8 eV. The larger ones among them had had about 50 to 65 starts on PET-MAD, where later ones have 112."], "formation_energy_eV": {"reaction": "W(solid) + 8 CH4(g) + 3 NH3(g) → W((CH3)3CN)(N(CH3)2)2* + 10 H2(g)", "rev-vdW-DF2": 3.28, "r²SCAN+rVV10": 3.77, "optB88-vdW": 3.02, "RPBE": 7.55, "range": "4.53 eV, 103% of their mean size (0.75 eV without RPBE)", "signs": "agree"}, "in_rev-vdW-DF2": {"bonded": "W to 4 W; C to 1 W; N to 2 W; N to 1 W", "bonds_to_the_slab_Å": {"W1–W(s)": [2.47, 2.88, 2.88, 3.16], "C2–W(s)": [2.63], "N15–W(s)": [2.16, 2.29], "N29–W(s)": [2.23]}, "own_bonds_Å": {"C2–C6": 1.52, "C6–C7": 1.54, "C6–C11": 1.53, "W1–N15": 1.98, "C6–N15": 1.51, "W1–N20": 1.99, "C16–N20": 1.46, "N20–C21": 1.46, "W1–N29": 2.13, "C25–N29": 1.48, "N29–C30": 1.48}, "bader_charge_e": -0.72, "bader_charges_e": {"W1": 1.25, "C2": -0.1, "C6": 0.33, "C7": 0.01, "C11": 0.01, "N15": -1.26, "C16": 0.33, "N20": -1.1, "C21": 0.33, "C25": 0.29, "N29": -1.12, "C30": 0.29}, "work_function_eV": {"clean": 5.04, "with_it": 3.87}, "d_band_centre_of_the_bonded_atoms_when_clean_eV": 0.01, "largest_move_of_a_slab_atom_Å": 0.17, "wavenumbers_cm-1": "58 61 70 77 95 100 109 112 153 159 170 190 201 206 216 226 233 259 264 269 280 293 300 309 316 323 357 379 392 446 489 500 510 532 625 769 871 886 890 901 921 935 975 988 1001 1015 1050 1052 1093 1103 1106 1108 1133 1178 1196 1204 1213 1276 1337 1358 1358 1373 1380 1393 1394 1398 1403 1412 1418 1423 1425 1429 1431 1436 1439 1442 1451 1463 2629 2755 2814 2862 2869 2878 2911 2914 2919 2921 2925 2939 2972 2983 2991 2995 3003 3010 3012 3017 3026", "poses_and_their_eV_above_it_on_the_structures_mesh": [["W to 4 W; C to 1 W; N to 2 W; N to 1 W", 0.0], ["W to 4 W; H to 1 W; N to 2 W; N to 1 W", 0.23]], "structure_Å": "W1 0.00 0.00 2.13; C2 -4.06 -1.32 2.63; H3 -4.72 -0.68 1.98; H4 -4.72 -1.59 3.48; H5 -3.80 -2.30 2.15; C6 -2.81 -0.58 3.06; C7 -2.06 -1.53 4.01; H8 -1.15 -1.06 4.42; H9 -1.78 -2.46 3.50; H10 -2.70 -1.78 4.87; C11 -3.18 0.73 3.76; H12 -2.27 1.26 4.08; H13 -3.74 1.38 3.08; H14 -3.80 0.52 4.65; N15 -1.94 -0.25 1.86; C16 0.42 2.63 3.69; H17 -0.27 3.04 4.46; H18 1.44 3.00 3.91; H19 0.12 3.03 2.71; N20 0.38 1.17 3.69; C21 0.69 0.68 5.03; H22 0.73 -0.41 5.06; H23 1.67 1.07 5.37; H24 -0.07 1.02 5.76; C25 1.28 -2.64 3.11; H26 0.34 -3.07 2.75; H27 2.09 -3.38 2.94; H28 1.21 -2.44 4.20; N29 1.59 -1.39 2.37; C30 2.84 -0.85 2.95; H31 3.70 -1.49 2.67; H32 2.79 -0.82 4.05; H33 3.03 0.17 2.58; W(s) -1.30 -1.54 0.08; W(s) -2.25 1.05 0.17; W(s) 1.45 -1.53 0.16; W(s) 0.57 1.14 0.01; W(s) -4.13 -1.53 0.01"}, "run_times": ["a search for a fragment's poses with the learned potential PET-MAD (133 atoms): 1,367 s on 16 vCPUs (Intel Xeon).", "relaxations with a learned potential, and not DFT (133 atoms): 44 s on one shared H100.", "rev-vdW-DF2 relaxation of a slab, 5 runs (100 to 133 atoms): 89 to 952 s each on 16 vCPUs (AMD EPYC, Intel Xeon).", "rev-vdW-DF2 single point on a slab, with a search for lower electronic states, 3 runs (100 to 133 atoms): 66 to 1,211 s each on 16 vCPUs (AMD EPYC, Intel Xeon).", "r²SCAN+rVV10 single point on a slab, with a search for lower electronic states, 2 runs (100 to 133 atoms): 385 to 433 s each on 16 vCPUs (AMD EPYC).", "optB88-vdW single point on a slab, with a search for lower electronic states, 2 runs (100 to 133 atoms): 130 to 165 s each on 16 vCPUs (AMD EPYC, Intel Xeon).", "RPBE single point on a slab, with a search for lower electronic states, 2 runs (100 to 133 atoms): 116 to 159 s each on 16 vCPUs (AMD EPYC, Intel Xeon).", "rev-vdW-DF2 force constants of an adsorbate by finite differences in the DFT code, 6 runs (133 atoms): 1,317 to 4,075 s each on 16 vCPUs (AMD EPYC, Intel Xeon)."]}